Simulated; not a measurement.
{"formula": "La2IrS", "space_group": "R-3m", "property": "optical response and colour of a metal", "method": {"name": "r²SCAN+rVV10", "program": "dft", "known_error": "In our tests on 21 metals, its reflectance near 633 nm missed the measured one by 4 percentage points in the median, but by 19 to 28 in copper, TiN and AuAl₂, and in an earlier test by 38 in VN."}, "notes": ["The spectrum is that of independent particles, without local fields or spin–orbit coupling. The free electrons' damping isn't calculated, but taken as 0.1 eV. The transitions between bands are smeared by 0.1 eV, and their lifetimes, which would smooth peaks and dips, are left out.", "A reflectance is a flat surface's at normal incidence, and the colour is that of its mirror reflection in daylight. They and ε are means over polarisations. The film is free-standing and has that mean ε, and the sunlight is AM1.5G. The sphere is far smaller than the wavelength, and a value for a range is a mean over photon energy. The dip is the lowest clear local minimum from 390 to 750 nm, and its place is only rough.", "r²SCAN+rVV10 misplaces the f levels of La, so the transitions from or to them are unreliable.", "The lowest plasmon is taken as the first energy at which ε₁ rises through zero with an ε₂ under 2, or under 5 if that zero is sharp. The strongest peak of energy loss can lie far higher. Over 8 eV ε₁ often grazes zero, so the plasmon can be many eV wide, and another zero could have counted. Its energy hasn't been tested against measurement."], "structure": {"cell": {"a": 4.119, "c": 21.319}, "sites": [["La", "6c", 0, 0, 0.2552], ["Ir", "3a", 0, 0, 0], ["S", "3b", 0, 0, 0.5]], "relaxed_in": "r²SCAN+rVV10", "starting_structure": "a calculated one from the Alexandria database"}, "values": {"unscreened_plasma_energy_of_free_electrons_eV": 3.58, "least_unscreened_plasma_energy_over_polarisations_eV": 3.5, "polarisation_of_plasmon_and_onset": "none, as they are those of the mean ε", "lowest_plasmon_eV": 11.16, "interband_onset_eV": null, "reflectance_percent": {"450 nm": 40, "550 nm": 36, "633 nm": 35, "650 nm": 33}, "permittivity_at_633_nm": {"ε1": 13, "ε2": 7.4}, "dip_in_reflectance": {"wavelength_nm": 400, "reflectance_percent": 35}, "interband_ε2": {"0.5 eV": 6.8, "0.75 eV": 8.7, "1 eV": 8.2, "1.25 eV": 3.1, "1.5 eV": 4.9, "2 eV": 8.5, "3 eV": 9.0, "5 eV": 9.3}, "colour_CIELAB": {"L*": 67, "a*": 1, "b*": -3, "C*": 3}, "sunlight_absorbed_by_an_opaque_piece_percent": 62, "daylight_through_a_10_nm_film_percent": 38, "width_of_hyperbolic_range_eV": 0.0, "absorption_of_a_small_sphere_in_water_um2_per_um3": {"400 to 700 nm": 9.4, "700 to 1350 nm": 8.7}, "mean_interband_ε2_from_800_to_2500_nm": 6.4}, "ground_state": {"method": "r²SCAN+rVV10", "program": "dft", "energy_above_hull_meV_per_atom": 60, "magnetic_order": "none"}, "notes_on_the_results": {"notes": ["The free electrons' plasma energy is 3.58 eV (3.5 across c and 3.7 along c). The mean ε₁ first rises through zero at 1.15 eV, but with an ε₂ of 5.2 that is too damped to count as a plasmon. The lowest zero that is sharp, or has little loss, is the plasmon at 11.16 eV. By axis, the lowest plasmons are: none under 8 eV (a zero at 1.08 eV is too damped) across c and 5.46 eV (a zero at 1.29 eV is too damped) along c.", "Up to 8 eV, the mean ε₂ of the transitions between bands has local peaks of 9.2 at 0.8 eV, 11 at 2.8 eV, 17 at 3.6 eV and 11 at 6.4 eV. It is already over 1 at 0.3 eV, the lowest energy that is looked at, so no onset is given. A clear window, in which it stays under 1 just above the plasmon, is looked for only where the plasmon lies under 5 eV.", "At 633 nm, by axis, ε is 16 + 9.6i across c and 7.5 + 2.8i along c. Depending on the polarisation, it reflects 40% across c and 24% along c, a contrast of 17 points by the unrounded values.", "Between 0.5 and 5 eV, a small sphere of it in water absorbs with its most prominent peak at 1.12 eV, where its cross-section for each volume is 14 μm² per μm³ and ε is −4.6 + 6.9i for the polarisation that absorbs most. By 5 eV that cross-section has risen further, to 52. The sphere's plasmon needs ε₁ near −3.5 and a small ε₂.", "From 1.08 eV to 1.29 eV, ε₁ is negative for one polarisation and positive for another, and that is the widest of several such stretches. But to count as hyperbolic it has to be larger in size than ε₂ in both, and no such range is 0.05 eV wide. Within that stretch it comes nearest at 1.17 eV, where ε is 2.5 + 4.3i across c and −3.1 + 5.8i along c."]}, "run_times": {"this_property": ["r²SCAN+rVV10 single point with independent-particle optics (4 atoms, 578 k-points, 289-point k-mesh for the optics, 82 bands, k·p interpolation between the k-points): 35 s on 4 vCPUs (AMD EPYC)."]}}